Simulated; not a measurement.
{"formula": "Ca4GeSi", "space_group": "R-3m", "property": "surface energy and band edges", "of": {"face": "(0 1 -1 5)", "terminations": ["Ca, with Si at 0.41 Å beneath it as cut", "Ca, with Ge at 0.41 Å beneath it as cut"]}, "method": {"name": "r²SCAN on a slab, with HSE06 for the band edges that are marked so", "program": "dft", "known_error": "In our tests on ten faces, ionisation energies were on average 0.4 eV off in HSE06 and 0.8 in r²SCAN, and up to 1.1 and 1.7 too low (MgO), and seven faces' affinities 0.3 and 0.4 eV off on average, and up to 0.9 and 1.2; the surface energy is untested."}, "notes": ["The band edges are the crystal's own, and leave out the face's states in the gap, which either side may hold.", "The slab's two sides differ, so its energy and stress are their means, and any pair of numbers is in the order of the terminations.", "The slab is bare and stoichiometric. A learned potential (PET-OMat) chose its cut and starting positions, from which r²SCAN relaxed it, with its middle held. A reconstruction may have been missed."], "values": {"mean_surface_energy_J_per_m2": 0.71, "ionisation_energy_eV": [3.52, 3.53], "electron_affinity_eV": [2.72, 2.73], "ionisation_energy_hse06_eV": [3.72, 3.73], "electron_affinity_hse06_eV": [2.7, 2.71], "filled_surface_states_above_valence_top_eV": 0.34, "mean_tensile_surface_stress_averaged_over_directions_N_per_m": 0.6, "outer_atoms_move_out_from_slab_middle_A": [{"Ca": -0.05}, {"Ca": -0.05}]}, "structure": {"cell": {"a": 5.068, "c": 24.827}, "sites": [["Ca", "6c", 0, 0, 0.1251], ["Ca", "6c", 0, 0, 0.3751], ["Ge", "3a", 0, 0, 0], ["Si", "3b", 0, 0, 0.5]], "relaxed_in": "r²SCAN", "starting_structure": "a guess, made by putting other elements into another crystal's structure, and relaxing or resizing it with learned potentials", "slab": {"atoms": 42, "thickness_A": 23.0, "surface_cell": {"a": 5.07, "b": 11.33, "gamma": 77.1}}}, "ground_state": {"method": "r²SCAN", "program": "dft", "energy_above_hull_meV_per_atom": 0, "magnetic_order": "none"}, "notes_on_the_results": {"notes": ["The cut breaks 5.4 Ca–Ge (3.10 to 3.11 Å) and 5.4 Ca–Si (3.10 Å) bonds per nm², besides 12.5 Ca–Ca (3.58 to 3.59 Å) contacts, for the two new faces together.", "The remaining notes are on the crystal's structure and ground state.", "At its size, the gap in r²SCAN is typically 20 to 40% too narrow, by our tests, and can be under half the real one."]}, "run_times": {"this_property": ["The learned potential PET-OMat, first guess at the structure, which DFT may not use (6 atoms): 8 s on 4 vCPUs (AMD EPYC).", "The learned potential PET-OMat, screening and relaxations of candidate slabs, 3 runs (at most 128 atoms): from 34 s (1 face) to 2.4 min (13 faces) on 16 vCPUs (AMD EPYC), summing to 4.4 min.", "r²SCAN relaxation in a fixed cell, 5 runs (cell with vacuum): from 16 s (24 atoms, 15 k-points, 4 steps) to 41 s (42 atoms, 10 k-points, 5 steps) on 16 vCPUs, summing to 2.2 min.", "r²SCAN relaxation in a fixed cell (12 atoms, 25 k-points, cell with vacuum, 4 steps): 17 s on 4 vCPUs (Intel Xeon).", "r²SCAN single point, 5 runs (cell with vacuum): from 17 s (24 atoms, 24 k-points) to 64 s (42 atoms, 18 k-points) on 16 vCPUs (Intel Xeon), summing to 3.8 min.", "r²SCAN single point, 9 runs: from 8 s (6 atoms, 180 k-points) to 60 s (30 atoms, 8 k-points, cell with vacuum) on 4 vCPUs (Intel Xeon), summing to 3.3 min.", "r²SCAN single point with band energies, 3 runs (cell with vacuum): from 15 s (18 atoms, 36 k-points, bands at 12 k-points) to 2.1 min (42 atoms, 18 k-points, bands at 18 k-points) on 16 vCPUs (Intel Xeon), summing to 3.7 min.", "r²SCAN single point with band energies (6 atoms, 108 k-points, bands at 1 k-point): 5 s on 4 vCPUs (Intel Xeon).", "HSE06 single point with band energies (6 atoms, 108 k-points, bands at 2 k-points): 21 s on 16 vCPUs (Intel Xeon).", "HSE06 single point with band energies (6 atoms, 108 k-points, bands at 1 k-point): 17 s on 16 vCPUs (AMD EPYC).", "HSE06 single point, 3 runs (cell with vacuum): from 18 s (12 atoms, 16 k-points) to 2.3 min (30 atoms, 8 k-points) on 16 vCPUs (Intel Xeon), summing to 3.7 min.", "Together these used 5.2 vCPU-hours.", "These runs were for 3 cuts of its faces together."]}}